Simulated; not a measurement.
{"formula": "Li11Co2O8", "space_group": "Pmm2", "property": "magnetic ordering temperature, exchange couplings and magnons", "method": {"name": "r²SCAN+U (U = 2.3 eV on Co) fit to collinear orders' energies, with a classical Monte Carlo", "program": "The DFT code and UppASD 6.0.2", "known_error": "On oxides and fluorides with a U it was mostly too low, and came within a quarter of the measured ordering temperature for 7 of 9 in our first test but only 1 of 11 in a second, where it gave 0.1 to 2 times the measured one, and it was far too high for a ferromagnetic iodide."}, "notes": ["These values belong to the calculated collinear order, which may well not be the real one, and another order would have others.", "The couplings are from the energies of collinear orders, with the relaxed crystal held. 15 runs were made, in cells of up to 42 atoms. The k-meshes have 24 to 48 points.", "The Curie–Weiss temperature is much rougher than an ordering temperature, and can have the wrong sign where couplings compete.", "A coupling's neighbours are the number of such pairs that an atom of its first site has, on average.", "With a U the couplings and magnons may still be too strong. Classical spins order too low, which can hide that in the temperature.", "An element's sites are numbered as they come in the structure.", "The remaining notes are on the crystal's structure and ground state.", "In our tests on oxides, the gap in r²SCAN with a U missed measured ones by 0.5 eV on average, and was about as often too wide as too narrow.", "r²SCAN+U can choose the wrong magnetic order, or give one to a crystal that really has none."], "caution": "Some of these results are doubtful; see the notes after them.", "values": {"neel_temperature_K": 8.9, "mean_field_temperature_K": 14, "curie_weiss_temperature_K": -0.69, "model_keeps_the_order": true, "magnon_bandwidth_meV": 1.9, "fastest_magnon_speed_km_per_s": 1.3, "mean_spins_with_what_they_induce_μB": {"Co1": 4.0, "Co2": 3.0}, "chief_couplings": [{"pair": "Co1–Co1", "distance_Å": 4.63, "neighbours": 2, "spins": "opposed", "J_meV": -0.21}, {"pair": "Co1–Co1", "distance_Å": 6.45, "neighbours": 2, "spins": "opposed", "J_meV": -1.06}, {"pair": "Co1–Co1", "distance_Å": 6.49, "neighbours": 2, "spins": "opposed", "J_meV": -0.55}, {"pair": "Co2–Co2", "distance_Å": 4.63, "neighbours": 2, "spins": "opposed", "J_meV": -0.39}, {"pair": "Co2–Co2", "distance_Å": 6.45, "neighbours": 2, "spins": "opposed", "J_meV": -0.09}, {"pair": "Co1–Co2", "distance_Å": 5.1, "neighbours": 4, "spins": "half opposed", "J_meV": 0.27}, {"pair": "Co1–Co2", "distance_Å": 5.15, "neighbours": 4, "spins": "half opposed", "J_meV": 0.38}]}, "structure": {"cell": {"a": 6.45, "b": 6.488, "c": 4.631}, "sites": [["Li", "1a", 0, 0, 0], ["Li", "1a", 0, 0, 0.4899], ["Li", "1d", 0.5, 0.5, 0.5997], ["Li", "4i", 0.2464, 0.297, 0.0383], ["Li", "4i", 0.2869, 0.2119, 0.5368], ["Co", "1b", 0, 0.5, 0.5458], ["Co", "1c", 0.5, 0, 0.0347], ["O", "2e", 0.2362, 0, 0.2564], ["O", "2f", 0.2494, 0.5, 0.3526], ["O", "2g", 0, 0.2447, 0.7535], ["O", "2h", 0.5, 0.2536, 0.8077]], "relaxed_in": "r²SCAN+U (U = 2.3 eV on Co)", "starting_structure": "a calculated one from the Open Quantum Materials Database"}, "ground_state": {"method": "r²SCAN+U", "program": "dft", "energy_above_hull_meV_per_atom": 35, "magnetic_order": "antiferromagnetic", "kind_of_order_is_decided_in_this_method": false}, "notes_on_the_results": {"notes": ["They are fitted to E = −Σ J e·e over pairs of unit vectors, so a positive J favours parallel spins. There are 7 couplings, out to 6.5 Å, which take in those of longer bonds. The fit has no separate term for one bond within that reach, at 6.49 Å, so its coupling is either missing or taken in by others. The fit misses the energies by 0.02 meV per spin, where those energies span 3.6 meV per spin.", "All of one atom's couplings add up to: Co1 +3.65, Co2 +0.97 meV. In such a sum each counts as positive where it favours this order. In the model, parallel spins lie 1.0 meV per spin above this order, with the structure held.", "In the model this order is stable against every small turn, so no spiral, canting or other order lies lower.", "Couplings that oppose this order cancel 36% of those that favour it. The Monte Carlo's figure is sensitive to errors in that share.", "The magnons are from linear spin-wave theory without anisotropy. The lowest branch's long waves travel at up to 0.23 km/s. Another branch, with little or no gap, reaches 1.3 km/s, by the same theory in our own scripts. The second is taken as the magnons' speed.", "With the same couplings, quantum spins that all had one S would have mean-field and Curie–Weiss temperatures (S + 1)/S times as large as these classical ones. But the model's moments differ in size, and if the real spins do too, no such factor holds."]}, "run_times": {"this_property": ["r²SCAN+U single point, 13 runs (42 atoms, spin-polarised): from 13 s (24 k-points) to 36 s (3×3×3 k-mesh) on 16 vCPUs (Intel Xeon), summing to 4.6 min.", "r²SCAN+U single point, 2 runs (21 atoms, 48 k-points, spin-polarised): 33 to 46 s each on 4 vCPUs (Intel Xeon).", "UppASD, classical Heisenberg Monte Carlo temperature scan with the model's ground state and spin waves (4 spins and 26 couplings per cell, supercells of some thousands of spins): 16 s on 16 vCPUs (Intel Xeon).", "Together these used 83 vCPU-minutes."]}}